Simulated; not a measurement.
{"formula": "In2SnSe", "space_group": "I-42d", "property": "phonon spectrum", "method": {"name": "harmonic phonons by finite displacements in r²SCAN+rVV10", "program": "The DFT code for the forces and phonopy 4.13 for the dynamical matrices, with our own scripts for the force constants, their interpolation and the sums", "known_error": "In our tests on crystals that r²SCAN makes metals without moments, the entropy at 298 K was typically 2% from the measured one and at worst 13% too low (13 crystals), the highest optical frequency at Γ, without any longitudinal shift, typically 4% and at worst 14% (14), and the zone's boundary wasn't tested. Those tests had phonopy's usual interpolation, and not this one, which hasn't been tested against measurement. It's least sure for the softest sound waves, which it can make too stiff or too soft, and so for the displacements, above all in layers, chains or molecules."}, "notes": ["The force constants are from frozen waves at 4 distinct wavevectors, on a superlattice that is at least 12 Å across.", "The electrons are smeared by 0.15 eV, which weakens any anomaly that comes from the Fermi surface.", "The sums over the modes are given whether or not the crystal survives to each temperature, and leave out anharmonicity, thermal expansion and the electrons' part.", "The k-points can move a metal's low modes far: in our tests a denser mesh raised one by half in one metal, and made a large imaginary one real in another.", "An instability that the Fermi surface causes between the calculated wavevectors could be missed, as could a weak one to a uniform strain.", "The Debye temperature is that of a Debye spectrum with the same mean frequency, and can lie far from the usual one, which rests on the sound waves.", "Wavevectors q are in the reciprocal axes of the conventional cell.", "The values leave out spin–orbit coupling."], "caution": "Some of these results are doubtful; see the notes after them.", "structure": {"cell": {"a": 6.34, "c": 12.959}, "sites": [["In", "8d", 0.2526, 0.25, 0.125], ["Sn", "4a", 0, 0, 0], ["Se", "4b", 0, 0, 0.5]], "relaxed_in": "r²SCAN+rVV10", "starting_structure": "a calculated one from the Alexandria database"}, "values": {"has_imaginary_modes": false, "highest_frequency_cm-1": 198, "optical_frequencies_at_gamma_cm-1": [37, 37, 48, 48, 57, 61, 126, 129, 134, 134, 136, 144, 155, 158, 158, 174, 174, 174, 194, 194, 198], "frequencies_at_zone_boundary_cm-1": {"q = (1/2, 1/2, 0)": [29, 29, 31, 31, 38, 38, 55, 55, 102, 102, 125, 125, 145, 145, 152, 152, 160, 160, 173, 173, 184, 184, 195, 195], "q = (1/2, 0, 1/2)": [32, 39, 40, 47, 47, 49, 56, 61, 84, 90, 115, 119, 139, 148, 149, 151, 157, 172, 173, 178, 187, 189, 192, 195], "q = (0, 0, 1)": [35, 35, 36, 36, 37, 37, 39, 39, 83, 83, 143, 143, 144, 144, 154, 154, 158, 158, 174, 174, 188, 188, 192, 192]}, "dispersion_cm-1": {"(ζ, 0, 0)": {"ζ = 0": [0, 0, 0, 37, 37, 48, 48, 57, 61, 126, 129, 134, 134, 136, 145, 155, 157, 157, 174, 174, 174, 194, 194, 198], "ζ = 1/4*": [22, 26, 39, 42, 43, 45, 48, 59, 62, 117, 117, 133, 137, 145, 145, 151, 158, 161, 173, 177, 179, 192, 192, 197], "ζ = 1/2*": [35, 37, 38, 42, 47, 54, 57, 59, 81, 101, 101, 131, 133, 148, 151, 151, 158, 170, 173, 181, 182, 191, 191, 195], "ζ = 3/4*": [36, 37, 38, 41, 44, 44, 46, 48, 86, 87, 117, 137, 139, 152, 154, 154, 156, 165, 173, 178, 186, 190, 191, 193], "ζ = 1": [35, 35, 36, 36, 37, 37, 39, 39, 83, 83, 143, 143, 144, 144, 154, 154, 158, 158, 174, 174, 188, 188, 192, 192]}, "(ζ, ζ, 0)": {"ζ = 0": [0, 0, 0, 37, 37, 48, 48, 57, 61, 126, 129, 134, 134, 136, 145, 155, 157, 157, 174, 174, 174, 194, 194, 198], "ζ = 1/8*": [14, 17, 32, 37, 43, 46, 47, 58, 61, 121, 122, 134, 138, 142, 145, 153, 157, 159, 174, 175, 177, 193, 193, 197], "ζ = 1/4*": [25, 31, 36, 38, 42, 53, 55, 57, 62, 117, 118, 131, 139, 145, 148, 150, 158, 161, 174, 176, 180, 190, 193, 196], "ζ = 3/8*": [31, 32, 33, 38, 41, 42, 48, 58, 84, 114, 121, 126, 144, 145, 150, 151, 158, 163, 172, 176, 181, 187, 194, 196], "ζ = 1/2": [29, 29, 31, 31, 38, 38, 55, 55, 102, 102, 125, 125, 145, 145, 152, 152, 160, 160, 173, 173, 184, 184, 195, 195]}, "(0, 0, ζ)": {"ζ = 0": [0, 0, 0, 37, 37, 48, 48, 57, 61, 126, 129, 134, 134, 136, 145, 155, 157, 157, 174, 174, 174, 194, 194, 198], "ζ = 1/4*": [11, 11, 22, 38, 38, 46, 46, 54, 58, 124, 132, 135, 136, 136, 146, 156, 157, 157, 174, 174, 176, 193, 193, 197], "ζ = 1/2*": [22, 22, 39, 39, 41, 42, 42, 49, 51, 114, 137, 138, 139, 139, 150, 156, 156, 158, 174, 174, 181, 191, 191, 197], "ζ = 3/4*": [30, 30, 38, 38, 39, 39, 40, 43, 64, 100, 142, 142, 142, 143, 154, 154, 154, 159, 174, 174, 187, 189, 189, 195], "ζ = 1": [35, 35, 36, 36, 37, 37, 39, 39, 83, 83, 143, 143, 144, 144, 154, 154, 158, 158, 174, 174, 188, 188, 192, 192]}}, "density_of_states": {"bin_width_cm-1": 10, "percent_of_modes": [0, 0, 2, 13, 10, 8, 1, 1, 1, 2, 3, 4, 4, 2, 8, 12, 3, 9, 7, 9]}, "mean_frequency_cm-1": 116, "mean_frequency_by_element_cm-1": {"In": 106, "Sn": 122, "Se": 129}, "debye_temperature_of_the_mean_frequency_K": 223, "widest_gap_cm-1": 0, "zero_point_energy_meV_per_atom": 21.6, "vibrational_free_energy_meV_per_atom": {"50 K": 20, "100 K": 12, "200 K": -17, "298 K": -57, "600 K": -226, "1000 K": -510}, "vibrational_entropy_J_per_K_mol_atoms": {"50 K": 9.0, "100 K": 19.9, "200 K": 34.9, "298 K": 44.4, "600 K": 61.5, "1000 K": 74.2}, "isochoric_heat_capacity_J_per_K_mol_atoms": {"50 K": 11.8, "100 K": 19.3, "200 K": 23.2, "298 K": 24.1, "600 K": 24.7, "1000 K": 24.9}, "isochoric_specific_heat_at_298_K_J_per_g_K": 0.226, "mean_on_site_force_constant_N_per_m": {"In": 101, "Sn": 136, "Se": 86}, "rms_displacement_along_one_axis_at_298_K_Å": {"In": 0.139, "Sn": 0.135, "Se": 0.121}, "rms_displacement_along_one_axis_at_0_K_Å": {"In": 0.046, "Sn": 0.044, "Se": 0.046}, "rms_displacement_by_axis_at_298_K_Å": {"In": {"c": 0.14, "perpendicular to c": 0.139}, "Sn": {"c": 0.137, "perpendicular to c": 0.134}, "Se": {"c": 0.121, "perpendicular to c": 0.122}}}, "ground_state": {"method": "r²SCAN+rVV10", "program": "dft", "energy_above_hull_meV_per_atom": 54, "magnetic_order": "none"}, "notes_on_the_results": {"notes": ["For the interpolation, each force constant is shared among its pair's periodic images, with weights that fall as the seventh power of their distance, and the shares are then adjusted to meet Born and Huang's conditions of rotational invariance and zero stress. That leaves the modes at the superlattice's own wavevectors as they were calculated.", "The zone's boundary is listed only where a wave doubles the cell. The softest mode there has 57% of its kinetic energy on In, 27% on Sn and 16% on Se, and moves the atoms mostly perpendicular to c.", "The spectrum has no gap wider than 6 cm⁻¹.", "It's calculated as a metal, without LO–TO splitting, so if the real crystal has a gap, the top of each band of modes may be too low.", "The dispersion's lines are in the reciprocal axes of the conventional cell, and run from Γ up to the wave that doubles the primitive cell. A point with * is interpolated, which is least sure for the lowest branches, and can make a real mode imaginary, or an imaginary one real.", "The remaining notes are on the crystal's structure and ground state.", "The ground state's bands, in r²SCAN+rVV10, touch or overlap only slightly, and that functional can close a real gap."]}, "run_times": {"this_property": ["r²SCAN+rVV10 single point (8 atoms, 8×8×8 k-mesh): 47 s on 4 vCPUs (AMD EPYC).", "r²SCAN+rVV10 single point, 30 runs: from 32 s (8 atoms, 8×8×8 k-mesh) to 2.2 min (16 atoms, 256 k-points) on 16 vCPUs (AMD EPYC), summing to 41 min.", "phonopy, phonon spectrum and thermal properties from given force constants (8 atoms): 2 s on 4 vCPUs (AMD EPYC).", "phonopy, phonon spectrum and thermal properties from given force constants (8 atoms): 1 s on 1 vCPU (Intel Xeon).", "phonopy, phonon density of states from given force constants (8 atoms): 1 s on 1 vCPU (Intel Xeon).", "phonopy, phonon dispersion from given force constants (8 atoms): 1 s on 1 vCPU (Intel Xeon).", "Together these used 11 vCPU-hours."]}}